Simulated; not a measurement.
{"formula": "ZrGeTeSe3", "space_group": "Cmc2_1", "property": "effective masses", "method": {"name": "r²SCAN+rVV10 without spin–orbit coupling or phonons, as the bare bands' conductivity masses, averaged over each edge's carriers at 300 K", "program": "The DFT code and BoltzTraP2 26.3.1", "known_error": "In our tests against HSE06 with spin–orbit coupling, r²SCAN's mean masses were 8% off for the electrons of 12 semiconductors and 13% off for the holes of nine, which were mostly too light."}, "notes": ["The layers lie in the ac plane.", "A carrier's mass is the harmonic mean over directions.", "The distance to the next band is the least at one k-point, among the states within 0.1 eV of the edge.", "Spin–orbit coupling on its heavy atoms can change the masses markedly.", "Coordinates of k are in the reciprocal axes of the conventional cell.", "The remaining notes are on the crystal's structure and ground state.", "Without spin–orbit coupling, a narrow gap in r²SCAN+rVV10 of a compound of Sb, Te, Hg or Tl can be too wide as well as too narrow.", "With spin–orbit coupling a gap in r²SCAN+rVV10 is usually too narrow, so it needn't be nearer the real one than the gap without."], "structure": {"cell": {"a": 3.798, "b": 15.056, "c": 10.864}, "sites": [["Zr", "4a", 0, 0.153, 0], ["Ge", "4a", 0, 0.2762, 0.1999], ["Te", "4a", 0, 0.2068, 0.4258], ["Se", "4a", 0, 0.1201, 0.7392], ["Se", "4a", 0, 0.4048, 0.6669], ["Se", "4a", 0, 0.4771, 0.4744]], "relaxed_in": "r²SCAN+rVV10", "starting_structure": "a calculated one from the Open Quantum Materials Database"}, "values": {"electron_mass_mₑ": 0.5, "electron_masses_by_direction_mₑ": {"along a": 0.29, "along b": 0.66, "along c": 0.98}, "electron_mass_within_layers_mₑ": 0.45, "electron_density_of_states_mass_mₑ": 0.98, "effective_density_of_conduction_states_at_300_K_per_cm3": 2.4e+19, "conduction_bottom_at": "near k = (0, 0, 0.42)", "distance_to_the_next_conduction_band_eV": 0.0, "hole_mass_mₑ": 0.5, "hole_masses_by_direction_mₑ": {"along c": 0.26, "along a": 0.76, "along b": 1.2}, "hole_mass_within_layers_mₑ": 0.38, "hole_density_of_states_mass_mₑ": 0.82, "effective_density_of_valence_states_at_300_K_per_cm3": 1.9e+19, "valence_top_at": "near k = (0.04, 1, 0)", "distance_to_the_next_valence_band_eV": 0.1}, "ground_state": {"method": "r²SCAN+rVV10", "program": "dft", "energy_above_hull_meV_per_atom": 71, "magnetic_order": "none"}, "run_times": {"this_property": ["r²SCAN+rVV10 single point with band energies, 6 runs (12 atoms, 80 k-points): from 23 s (bands at 48 k-points) to 71 s (bands at 320 k-points) on 16 vCPUs (Intel Xeon), summing to 5.3 min.", "r²SCAN+rVV10 single point with band energies (12 atoms, 80 k-points, bands at 2 k-points): 14 s on 4 vCPUs (AMD EPYC).", "BoltzTraP2, band interpolation and Boltzmann transport (12 atoms, 6 bands, 643 irreducible k-points): 15 s on 4 vCPUs (Intel Xeon).", "Together these used 87 vCPU-minutes."]}}